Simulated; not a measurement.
{"formula": "Bi2OSe2", "space_group": "P4/nmm", "property": "large polarons", "method": {"name": "r²SCAN+rVV10, by Fröhlich's model and Feynman's solution of it, from the band masses, the Born charges and the vibrations at Γ, with the response to a field in r²SCAN", "program": "dft", "known_error": "In our tests on six simple semiconductors and halides, the electrons' coupling lay within 20% of the value that follows from measurements in five (listed by Devreese, arXiv:cond-mat/0004497) and was half of it in CuCl (whose measured phonon we took from memory), and holes, edges of d or f bands and compounds of Pb, Bi or Po weren't tested."}, "notes": ["Spin–orbit coupling is left out. Where an edge is made of the levels of Bi or Se, other than s levels, it can change that carrier's mass severalfold, and the other values change with the mass.", "Masses are in electron masses, at the polar phonons' energy from each band edge, and α is the Fröhlich coupling. The model leaves out short-range forces, which can trap a carrier whatever its α.", "Here k is in the reciprocal vectors of the cell that is given.", "The remaining notes are on the crystal's structure and ground state.", "The ground state's two gaps alone don't show whether spin–orbit coupling has inverted the bands.", "Without spin–orbit coupling, the gap in r²SCAN+rVV10 of a compound of Pb, Bi or Po can be far wider than the real one, as it is in PbTe and Bi₂Te₃.", "With spin–orbit coupling a gap in r²SCAN+rVV10 is usually too narrow, unless the bands are inverted, so it needn't be nearer the real one than the gap without."], "caution": "Some of these results are doubtful; see the notes after them.", "values": {"electron_frohlich_coupling": null, "electron_polaron_binding_meV": null, "electron_polaron_mass_m_e": null, "hole_frohlich_coupling": null, "hole_polaron_binding_meV": null, "hole_polaron_mass_m_e": null, "mean_longitudinal_polar_phonon_meV": null}, "structure": {"origin_choice": 2, "cell": {"a": 4.04, "c": 14.621}, "sites": [["Bi", "2c", 0.25, 0.25, 0.0835], ["Bi", "2c", 0.25, 0.25, 0.6365], ["O", "2a", 0.75, 0.25, 0], ["Se", "2c", 0.25, 0.25, 0.3999], ["Se", "2c", 0.25, 0.25, 0.8168]], "relaxed_in": "r²SCAN+rVV10", "starting_structure": "a calculated one from the Materials Project"}, "ground_state": {"method": "r²SCAN+rVV10", "program": "dft", "energy_above_hull_meV_per_atom": 32, "magnetic_order": "none"}, "notes_on_the_results": {"notes": ["A polar vibration is so soft that the coupling depends on small errors in the forces. The lowest polar one lies at 16 cm⁻¹, and its kinetic energy is 83% Bi and 16% Se. Adding (2.5 meV)² to the square of each vibration's energy changes the coupling by more than our limit of 8%.", "ε∞ is 16.69 and ε₀ is too large to be sure of, and 1/ε∞ − 1/ε₀, as a mean over directions, is 0.0539. The longitudinal polar modes that screen most lie between 8 and 35 meV. One mean stands for them only roughly. Of all this, only ε∞ counts as a value.", "Electrons, at a point near k = (0.46, 0, 0): the conductivity mass is 0.20, and α uses ⟨√m⟩² = 0.25. Summed over the polar modes, α is 0.81, and with a mean phonon of 20 meV the length √(ħ/2mω) is 27.8 Å. The polaron is bound by 16.1 meV, and its mass is 0.24. With the band's anisotropy, the coupling is taken to add to the polaron's mass as α = 1.09 would in a round band. By direction and band, the masses run from about 0.11 to 1.9 or more, so one mass stands for them only roughly. At 0.22 Å⁻¹ from this edge the band is still within 0.03 eV of it, where even the heaviest fitted mass would put it 0.09 eV away. So these carriers are heavier along that way than the model takes them to be, and their values are rough. None of these numbers for the electrons counts as a value, since they rest on that soft vibration.", "Holes, at a point near k = (0.47, 0, 0.5): the conductivity mass is 0.18, and α uses ⟨√m⟩² = 0.24. Summed over the polar modes, α is 0.78, and with a mean phonon of 20 meV the length √(ħ/2mω) is 28.6 Å. The polaron is bound by 15.6 meV, and its mass is 0.22. With the band's anisotropy, the coupling is taken to add to the polaron's mass as α = 1.04 would in a round band. By direction and band, the masses run from about 0.094 to 1.7 or more, so one mass stands for them only roughly. At 0.22 Å⁻¹ from this edge the band is still within 0.03 eV of it, where even the heaviest fitted mass would put it 0.10 eV away. So these carriers are heavier along that way than the model takes them to be, and their values are rough. None of these numbers for the holes counts as a value, since they rest on that soft vibration.", "The lowest vibration at Γ, at 16 cm⁻¹, is too near zero to tell whether the crystal would distort.", "With so narrow a calculated gap, ε∞ and a light band's mass can be far off, and the polarons' values with them."]}, "run_times": {"this_property": ["r²SCAN+rVV10 finite-difference Γ-point phonons with their ground state, 2 runs (10 atoms): 52 s (128 k-points) and 3.1 min (392 k-points) on 16 vCPUs (AMD EPYC).", "r²SCAN DFPT permittivity and Born charges with their ground state (10 atoms, 128 k-points, 1,024-point k-mesh for the density and further k-points of its own for the field's response): 67 s on 16 vCPUs (AMD EPYC).", "r²SCAN+rVV10 single point with band energies, 2 runs (10 atoms, 36 k-points, bands at 99 k-points): 9 s each on 16 vCPUs (AMD EPYC).", "r²SCAN+rVV10 single point with band energies, 3 runs (10 atoms, 36 k-points): from 7 s to 9 s (both of those: bands at 1 k-point) on 4 vCPUs (AMD EPYC), summing to 23 s.", "Together these used 87 vCPU-minutes."]}}